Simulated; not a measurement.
{"formula": "Y2PtSi3", "space_group": "P6/mmm", "property": "vacancy", "of": {"defect": "Y vacancy", "site": ["Y", "1a", 0, 0, 0], "charge": 0}, "method": {"name": "r²SCAN supercell, relaxed in a fixed cell", "program": "dft", "known_error": "In 25 pure metals the vacancy's energy was 0.3 eV from the measured one on average and up to 1.1 eV off; no alloy or metallic compound was checked, and of magnetic compounds only two oxides, whose O vacancies were 0.3 and 0.9 eV too high."}, "notes": ["It is in a supercell of 72 atoms that repeats every 11.6 Å.", "In the compound the chemical potential of Y is at most its element's, and wherever it is lower, the vacancy costs less by as much.", "An element's sites are numbered in the order in which the structure lists them.", "The values leave out spin–orbit coupling."], "caution": "The crystal's structure or ground state is in some doubt; see the notes after the results.", "structure": {"cell": {"a": 8.099, "c": 4.12}, "sites": [["Y", "1a", 0, 0, 0], ["Y", "3f", 0.5, 0, 0], ["Pt", "2d", "1/3", "2/3", 0.5], ["Si", "6m", 0.166, 0.332, 0.5]], "relaxed_in": "r²SCAN", "starting_structure": "a calculated one from the Materials Cloud three-dimensional crystals database, as copied in the data set Massive Atomic Diversity"}, "values": {"formation_energy_with_its_atom_put_in_its_element_eV": 4.09, "the_same_with_no_atom_moved_eV": 4.11, "element_as": "hcp Y (space group P6_3/mmc, ferromagnetic in r²SCAN, unlike the real metal; the moments lower that metal by about 40 meV per Y atom)", "change_of_net_moment_muB": 0.0}, "ground_state": {"method": "r²SCAN", "program": "dft", "energy_above_hull_meV_per_atom": 0, "magnetic_order": "none"}, "notes_on_the_results": {"notes": ["Of the sites that DFT relaxed, the cheapest is Y1.", "Relaxing moves the nearest atoms: 12 Si by 0.02 Å inwards.", "A learned potential (PET-OMat) gave DFT its first guesses, and found no other low minimum by pushing the atoms around this vacancy. Also relaxed: Y2, 0.20 eV higher (its largest move is Si's 0.06 Å). That comparison is only on the relaxation's coarser k-points.", "The remaining notes are on the crystal's structure and ground state.", "The crystal's relaxation began in space group P6_3/mmc with 24 atoms in the primitive cell, and ended within 0.03 Å of the higher symmetry of space group P6/mmm.", "Learned potentials relaxed some other structures of this formula and put them higher, and DFT didn't calculate them, so one may still be lower."]}, "run_times": {"this_property": ["The learned potential PET-OMat, relaxations of a supercell with a vacancy (71 atoms, 2 defect positions): 42 s on 16 vCPUs (AMD EPYC).", "r²SCAN relaxation in a fixed cell, 3 runs (3×3×3 k-mesh, 4 steps): from 25 s (72 atoms) to 56 s (71 atoms) on 16 vCPUs (AMD EPYC), summing to 1.8 min.", "r²SCAN single point, 7 runs (71 atoms): from 21 s (3×3×3 k-mesh) to 63 s (3×3×3 k-mesh, spin-polarised) on 16 vCPUs (AMD EPYC), summing to 5.3 min.", "r²SCAN single point, 2 runs (12 atoms): 13 s (162 k-points) and 30 s (750 k-points) on 4 vCPUs (AMD EPYC).", "Together these used 2.1 vCPU-hours.", "Its runs, timed or not, include those on the perfect crystal, but not any shared ones behind its element's energy."]}}